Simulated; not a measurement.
{"material": "amorphous SiO₂/largely crystalline HfO₂ with an oxide layer of 75% Pr and 25% P", "family": "dipole layers between amorphous silica and largely crystalline hafnia", "design": {"dopant": "Pr", "codopant": "P", "share": 25}, "added_cations_1e14_per_cm2": {"P": 1.81, "Pr": 5.44}, "method": "Learned potentials made this structure. NEP89 quenched the two films, and PET-MAD relaxed them, and then, with every mass set to 25 u, melted the middle of the stack at 5000 K, held it at 3200 K for 4.5 ps, cooled it to 1400 K in 9 ps and then to 100 K, and relaxed it. r²SCAN in our DFT code at 500 eV (PAW, Γ point, dipole correction) then relaxed it for up to 12 steps, towards 0.12 eV/Å. Atoms tagged 0 stayed where the potentials put them, and those tagged 2 moved as one body. The undoped stacks' and crystalline oxides' values were calculated beforehand in our DFT code, with the same PAW files. A threshold shift is the vacuum step of a blank, which is the same stack with a layer of HfO₂, less this stack's. The learned potential is poor for open 4f shells, so it melted La in place of Pr, and only the DFT relaxation tells the two apart. There Pr is trivalent, with its 4f electrons held in the core, so their levels are left out of the gap. In trials with P alone, no chain of bonds joined the silica to the hafnia in 3 of 16 cells. The shift of such a cell is that of two separate faces with the oxide between them, and not of a bonded gate stack.", "check_against_measurements": "This method missed its check: for six elements, differences between mean shifts were 0.32 V off, where 0.25 was allowed and predicting no change gives 0.44. That supports a large change's direction, and not its size. The other quantities are unchecked. No measured shift was compared for P. No measured shift was compared for Pr.", "limits": "There is no silicon channel, gate metal or fixed charge, and the layer was put at the interface by hand. The potentials have no explicit long-range electrostatics. PET-MAD's energies favour large dipoles more than r²SCAN's do, so it probably exaggerates differences between layers. The slab's free faces can set its gap. The melt's height is fixed by an assumed volume for each oxide, which the added thickness mostly repeats.", "note": "This is one small glass. Its step scatters from glass to glass by 0.6 to 1.2 V, depending on the layer, so only the mean of many is a prediction. A state's shares are as our DFT code divides it among the atoms, and another division would give other shares.", "caution": "Some of these results are doubtful; see the notes after them.", "zero_of_the_shifts": "The blank only adds HfO₂ to HfO₂, which should shift nothing, yet its vacuum step lies 0.26 ± 0.05 V from that of the stack with no layer, for an unknown cause. So the zero of these shifts is unsure by about that much, and those from the blank were mostly more negative than the measured ones.", "threshold_shift_of_all_cells_V": {"mean": -0.484, "standard_error": 0.085, "cells": 127, "mean_from_the_stack_with_no_layer": -0.223}, "r2SCAN": {"vacuum_step_hafnia_less_silica_eV": -2.057, "slab_gap_eV": 3.454, "highest_filled_state_shares": {"O": 0.95, "Si": 0.03, "Hf": 0.0, "Pr": 0.02, "P": 0.0}, "lowest_empty_state_shares": {"O": 0.4, "Si": 0.0, "Hf": 0.6, "Pr": 0.0, "P": 0.0}, "threshold_shift_V": 0.449, "largest_force_left_eV_per_angstrom": 0.088, "dopants": {"P": {"effective_coordination_number": 3.96, "oxygen_bond_angstrom": 1.538, "share_of_its_oxygens_on_Si": 0.0, "share_of_its_oxygens_on_Hf": 0.25}, "Pr": {"effective_coordination_number": 5.83, "oxygen_bond_angstrom": 2.429, "share_of_its_oxygens_on_Si": 0.47, "share_of_its_oxygens_on_Hf": 0.33}}, "Si_O_Si_bridges": 44, "oxygens_on_one_Si": 8, "O_O_bonds": 0}, "structure_from_the_learned_potentials": {"cell_angstrom": [10.5, 10.5, 30.0], "elements": "O O O Si O Si O Si O O O Si Si O Si O Si O O Si O O O Si Si O O O Si Si O Si O Si O Si O Si O Si O O Si O Si O O O O Si O O O O O O O O O O Si O Si O Si O O O O O Si O Hf Hf O Hf O O O O O O Hf O Hf Hf O Hf O Hf O O O O O Hf Hf Hf O O Hf O Hf O O O O Hf Hf O O O Hf O O O Hf O O Hf O O O Hf O O O O O O Hf O Hf O O O Hf O O Hf O O Hf O Pr Pr O O P Pr O Pr O Pr P O O O O Pr O O O O O O", "tags": "1110100110100011111010010000001110010101011001001011010100111100100011102221121221221211112211121112121211212121221211222122212121112122121212211111111111111111111111", "positions_angstrom": [[2.844, 5.672, 10.162], [4.194, 10.221, 12.431], [4.636, 0.524, 10.083], [3.048, 6.274, 8.68], [6.06, 6.283, 10.204], [3.704, 4.766, 6.215], [3.866, 1.414, 7.726], [5.228, 0.678, 11.603], [2.764, 8.376, 13.062], [5.513, 8.206, 5.601], [6.579, 4.982, 12.274], [8.765, 9.824, 6.533], [5.03, 0.634, 8.542], [2.208, 0.648, 5.777], [2.608, 9.741, 12.196], [6.65, 10.356, 11.776], [5.661, 7.429, 9.166], [8.403, 8.402, 11.373], [8.478, 1.594, 10.063], [8.962, 6.721, 6.724], [4.73, 6.279, 13.71], [8.94, 5.704, 8.004], [10.147, 10.12, 5.689], [3.706, 4.945, 13.92], [7.987, 1.631, 8.52], [7.657, 6.452, 5.754], [0.04, 3.918, 9.161], [5.44, 9.821, 7.651], [5.764, 9.775, 6.044], [8.961, 4.293, 8.801], [1.753, 0.378, 12.955], [6.878, 8.822, 11.367], [0.903, 1.297, 9.322], [3.611, 1.467, 6.125], [2.461, 5.691, 5.612], [6.269, 6.336, 13.151], [8.666, 0.412, 7.723], [9.078, 1.729, 11.536], [1.766, 6.825, 7.859], [1.089, 10.173, 9.418], [6.324, 6.992, 7.798], [7.827, 4.352, 10.015], [3.435, 4.292, 10.818], [6.371, 1.542, 8.593], [6.106, 6.777, 6.192], [9.498, 0.244, 12.115], [8.414, 3.063, 7.871], [5.112, 5.533, 5.789], [2.241, 9.762, 10.548], [1.471, 6.856, 6.25], [6.243, 8.732, 9.884], [10.311, 9.405, 10.047], [4.819, 0.511, 5.449], [3.359, 4.415, 12.405], [8.879, 8.308, 7.129], [4.992, 4.0, 10.333], [3.632, 4.993, 7.836], [3.628, 3.132, 5.803], [2.37, 5.529, 14.554], [0.041, 2.54, 11.422], [9.798, 9.196, 11.585], [6.142, 7.825, 12.439], [1.202, 9.896, 6.195], [1.726, 8.403, 5.716], [6.386, 4.784, 10.646], [1.096, 9.805, 7.8], [4.09, 7.516, 8.879], [7.354, 10.024, 5.716], [8.427, 2.466, 12.774], [2.399, 3.153, 10.307], [0.867, 2.752, 10.022], [10.402, 6.494, 5.983], [3.99, 9.451, 24.117], [9.247, 9.446, 24.129], [5.137, 0.698, 24.551], [2.762, 9.521, 20.483], [9.25, 4.4, 20.494], [0.211, 2.446, 22.733], [6.815, 5.871, 18.775], [5.463, 5.95, 22.732], [5.133, 4.201, 24.547], [7.202, 0.709, 20.79], [3.986, 5.947, 24.117], [7.993, 2.446, 22.546], [5.578, 0.828, 18.579], [1.328, 0.698, 23.015], [6.369, 9.363, 19.03], [0.259, 7.918, 18.861], [6.184, 0.38, 14.806], [7.969, 5.929, 20.479], [0.214, 9.448, 22.734], [7.988, 5.95, 22.546], [1.672, 0.724, 20.92], [9.156, 7.403, 19.966], [1.524, 4.188, 20.871], [1.323, 7.697, 23.011], [5.354, 4.161, 19.252], [2.875, 2.362, 20.274], [1.084, 0.542, 16.079], [2.697, 0.703, 24.49], [2.534, 10.071, 16.927], [10.39, 7.692, 24.545], [2.792, 5.986, 20.324], [5.133, 7.698, 24.548], [6.702, 4.207, 20.889], [9.482, 9.726, 19.193], [7.951, 0.698, 24.508], [5.46, 7.462, 18.751], [3.988, 2.447, 24.119], [3.987, 4.162, 20.681], [2.736, 5.944, 22.528], [1.775, 9.38, 18.645], [1.324, 4.196, 23.012], [2.742, 9.459, 22.53], [9.616, 2.257, 19.304], [5.468, 9.451, 22.738], [8.051, 2.588, 20.421], [9.917, 5.484, 15.28], [2.693, 4.199, 24.486], [9.245, 2.444, 24.129], [0.208, 5.945, 22.729], [5.576, 7.641, 16.843], [7.948, 7.699, 24.503], [6.578, 4.199, 23.028], [10.39, 4.195, 24.547], [1.635, 2.632, 18.756], [2.74, 2.446, 22.529], [8.681, 0.793, 15.209], [2.694, 7.7, 24.48], [0.109, 8.417, 12.69], [7.909, 9.314, 20.34], [1.229, 5.998, 18.998], [9.242, 5.944, 24.128], [9.625, 4.72, 17.623], [7.947, 4.197, 24.502], [7.997, 9.456, 22.547], [0.316, 4.044, 19.191], [10.394, 0.695, 24.55], [1.51, 7.78, 20.866], [6.582, 0.699, 23.032], [3.931, 7.874, 20.062], [5.467, 2.448, 22.739], [6.578, 7.699, 23.029], [6.751, 7.618, 20.897], [7.964, 6.848, 16.407], [9.765, 0.903, 17.521], [7.272, 6.455, 14.351], [10.372, 3.016, 15.95], [7.411, 0.026, 15.655], [0.263, 1.544, 14.018], [4.19, 5.765, 18.758], [4.73, 8.67, 14.565], [4.372, 0.211, 17.132], [1.045, 7.32, 14.513], [9.503, 4.268, 16.113], [8.012, 3.987, 15.875], [5.432, 2.099, 12.233], [6.785, 2.579, 18.873], [10.219, 7.834, 17.022], [6.527, 2.808, 14.118], [7.218, 0.553, 17.118], [4.321, 2.545, 18.717], [4.139, 0.457, 20.064], [7.664, 9.032, 15.598], [2.772, 8.561, 15.792], [4.606, 3.877, 14.691]]}, "structure_after_r2SCAN": {"cell_angstrom": [10.5, 10.5, 30.0], "elements": "O O O Si O Si O Si O O O Si Si O Si O Si O O Si O O O Si Si O O O Si Si O Si O Si O Si O Si O Si O O Si O Si O O O O Si O O O O O O O O O O Si O Si O Si O O O O O Si O Hf Hf O Hf O O O O O O Hf O Hf Hf O Hf O Hf O O O O O Hf Hf Hf O O Hf O Hf O O O O Hf Hf O O O Hf O O O Hf O O Hf O O O Hf O O O O O O Hf O Hf O O O Hf O O Hf O O Hf O Pr Pr O O P Pr O Pr O Pr P O O O O Pr O O O O O O", "tags": "1110100110100011111010010000001110010101011001001011010100111100100011102221121221221211112211121112121211212121221211222122212121112122121212211111111111111111111111", "positions_angstrom": [[2.804, 5.692, 10.16], [4.075, 10.328, 12.439], [4.57, 0.513, 10.058], [3.048, 6.274, 8.68], [6.126, 6.342, 10.195], [3.704, 4.766, 6.215], [3.866, 1.414, 7.726], [5.124, 0.729, 11.574], [2.728, 8.38, 12.98], [5.513, 8.206, 5.601], [6.532, 5.048, 12.278], [8.765, 9.824, 6.533], [5.03, 0.634, 8.542], [2.208, 0.648, 5.777], [2.505, 9.772, 12.175], [6.545, 10.415, 11.769], [5.664, 7.461, 9.152], [8.311, 8.466, 11.383], [8.454, 1.602, 10.062], [8.962, 6.721, 6.724], [4.738, 6.34, 13.77], [8.94, 5.704, 8.004], [10.147, 10.12, 5.689], [3.674, 5.033, 13.949], [7.987, 1.631, 8.52], [7.657, 6.452, 5.754], [0.04, 3.918, 9.161], [5.44, 9.821, 7.651], [5.764, 9.775, 6.044], [8.961, 4.293, 8.801], [1.627, 0.364, 12.956], [6.79, 8.892, 11.33], [0.9, 1.333, 9.298], [3.611, 1.467, 6.125], [2.461, 5.691, 5.612], [6.224, 6.447, 13.094], [8.666, 0.412, 7.723], [9.033, 1.754, 11.528], [1.766, 6.825, 7.859], [1.043, 10.206, 9.401], [6.324, 6.992, 7.798], [7.827, 4.362, 10.024], [3.43, 4.337, 10.833], [6.371, 1.542, 8.593], [6.106, 6.777, 6.192], [9.424, 0.272, 12.128], [8.414, 3.063, 7.871], [5.112, 5.533, 5.789], [2.175, 9.783, 10.53], [1.471, 6.856, 6.25], [6.228, 8.797, 9.824], [10.226, 9.488, 10.014], [4.819, 0.511, 5.449], [3.391, 4.509, 12.415], [8.879, 8.308, 7.129], [4.977, 4.088, 10.3], [3.632, 4.993, 7.836], [3.628, 3.132, 5.803], [2.328, 5.613, 14.553], [0.012, 2.541, 11.419], [9.725, 9.238, 11.549], [5.955, 7.896, 12.326], [1.202, 9.896, 6.195], [1.726, 8.403, 5.716], [6.385, 4.834, 10.636], [1.096, 9.805, 7.8], [4.09, 7.516, 8.879], [7.354, 10.024, 5.716], [8.404, 2.497, 12.777], [2.388, 3.176, 10.369], [0.867, 2.769, 10.032], [10.402, 6.494, 5.983], [3.548, 9.669, 23.823], [8.805, 9.664, 23.835], [4.695, 0.916, 24.257], [2.348, 9.742, 20.192], [8.818, 4.635, 20.231], [-0.231, 2.664, 22.438], [6.362, 6.023, 18.481], [5.021, 6.168, 22.438], [4.691, 4.419, 24.252], [6.739, 0.926, 20.427], [3.544, 6.166, 23.822], [7.551, 2.664, 22.252], [5.293, 1.044, 18.361], [0.886, 0.916, 22.72], [5.973, 9.526, 18.733], [-0.114, 8.11, 18.596], [6.201, 0.522, 14.716], [7.51, 6.128, 20.171], [-0.228, 9.666, 22.44], [7.546, 6.168, 22.251], [1.237, 0.94, 20.635], [8.588, 7.526, 19.298], [1.088, 4.38, 20.591], [0.881, 7.915, 22.716], [4.892, 4.364, 18.934], [2.447, 2.56, 19.983], [1.043, 0.823, 15.925], [2.255, 0.921, 24.196], [2.395, 10.241, 16.716], [9.948, 7.911, 24.25], [2.379, 6.201, 20.02], [4.691, 7.917, 24.254], [6.245, 4.438, 20.604], [9.19, 9.903, 19.083], [7.509, 0.917, 24.214], [5.047, 7.629, 18.426], [3.546, 2.666, 23.825], [3.54, 4.385, 20.383], [2.294, 6.163, 22.233], [1.364, 9.67, 18.357], [0.882, 4.414, 22.718], [2.3, 9.677, 22.235], [9.179, 2.505, 19.051], [5.026, 9.669, 22.443], [7.61, 2.829, 20.118], [9.792, 5.584, 15.065], [2.252, 4.418, 24.191], [8.803, 2.662, 23.835], [-0.234, 6.163, 22.435], [5.267, 7.733, 16.558], [7.506, 7.917, 24.208], [6.136, 4.417, 22.734], [9.948, 4.413, 24.252], [1.174, 2.792, 18.485], [2.299, 2.664, 22.234], [8.703, 0.746, 15.255], [2.252, 7.918, 24.186], [0.079, 8.425, 12.583], [7.49, 9.518, 20.025], [0.83, 6.189, 18.729], [8.8, 6.162, 23.834], [9.221, 4.98, 17.378], [7.505, 4.416, 24.208], [7.555, 9.674, 22.252], [-0.121, 4.252, 18.935], [9.952, 0.913, 24.255], [1.054, 7.998, 20.572], [6.141, 0.918, 22.737], [3.486, 8.085, 19.748], [5.025, 2.666, 22.444], [6.136, 7.917, 22.735], [6.364, 7.83, 20.631], [7.792, 6.946, 16.313], [9.785, 1.04, 17.457], [7.302, 6.776, 14.178], [10.071, 3.147, 15.882], [7.331, 0.162, 15.688], [0.115, 1.643, 13.94], [3.739, 5.979, 18.454], [4.629, 8.762, 14.426], [4.24, 0.37, 16.847], [0.953, 7.379, 14.436], [9.243, 4.427, 15.883], [7.766, 4.205, 15.559], [5.325, 2.182, 12.12], [6.364, 2.871, 18.58], [10.024, 8.013, 16.725], [6.386, 2.857, 14.008], [7.095, 0.855, 17.077], [3.9, 2.702, 18.47], [3.73, 0.63, 19.781], [7.422, 9.166, 15.824], [2.586, 8.695, 15.66], [4.516, 3.933, 14.74]]}, "notes_on_the_results": {"known_limit": "Where our DFT code holds a lanthanide's 4f shell in the core, it uses pslibrary's PAW files with an added f projector. That projector was set by agreement with VASP, so a repeat in VASP isn't wholly independent. "}, "run_times": ["melt and quench of 2 cells with the learned potential PET-MAD, 64 runs (166 atoms): 2,110 to 5,185 s each on 4 vCPUs (AMD EPYC, Intel Xeon).", "r²SCAN relaxation in our DFT code, 127 runs (166 atoms): 153 to 1,042 s each on 16 vCPUs (AMD EPYC, Intel Xeon).", "HSE06 single point in our DFT code, 4 runs (166 atoms): 473 to 722 s each on 16 vCPUs (AMD EPYC)."]}